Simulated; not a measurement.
{"series": "The hops that limit the travel of guests between the sites in fluorite-type CaF2, at the charge -1", "what_changes": "the guest", "about": "These values are gathered from the members' own records, and the series may have further members that aren't given here. A pair of members is compared in the methods that have both. The methods disagree on it if two put it in opposite orders, each by more than any stated margin, and it's otherwise too close to tell if one is within that margin. Signs are counted likewise. A percentage is null where the mean size is within the margin. Agreement between methods doesn't show that they're right.", "quantities": [{"quantity": "the migration volume, in Å³", "methods_and_checks": ["Plane-wave PAW DFT, from supercells' stresses, with each method on its own lattice. This kind missed its check against measurements. The main methods missed five measured migration volumes, all small, by 93% of their mean size on average. Only one was in a host with a gap, germanium, where r²SCAN has the right sign but over twice the size. No saddle's anisotropy was checked. A migration volume can depend on the supercell's size, mostly in oxides and Ge. In r²SCAN a larger supercell changed 13 of 77 migration volumes by over 10% and 0.5 Å³, with a median of 19% among those. Ten of them were among the 32 in oxides, and two among the five in Ge."], "members": [{"member": "an interstitial As", "r²SCAN": 1.0, "PBEsol": -0.5, "DD-r²SCAN": 1.9}, {"member": "an interstitial B", "r²SCAN": -0.4, "HSE06": -0.2, "PBEsol": -0.4}, {"member": "an interstitial Br", "note": "In its lowest form the added Br has taken a site of F, and the atom between the sites is the F that it ousted.", "r²SCAN": -6.1, "DD-r²SCAN": -6.5}, {"member": "an interstitial H", "r²SCAN": 4.4, "HSE06": 5.0, "PBEsol": 4.4}, {"member": "an interstitial N", "r²SCAN": 5.1, "HSE06": 6.4, "PBEsol": 5.7}, {"member": "an interstitial P", "note": "In its lowest form the added P has taken a site of F, and the atom between the sites is the F that it ousted.", "r²SCAN": -1.9, "HSE06": -2.1, "PBEsol": -1.5}], "agreement": {"margin": 0.7, "all methods": {"on_each_member's_sign": {"agree": 4, "disagree": 0, "too_close_to_tell": 2}, "on_each_pair's_order": {"agree": 9, "disagree": 0, "too_close_to_tell": 2}}, "PBEsol against r²SCAN": {"on_each_member's_sign": {"agree": 3, "disagree": 0, "too_close_to_tell": 2}, "on_each_pair's_order": {"agree": 8, "disagree": 0, "too_close_to_tell": 2}, "mean_difference": -0.1, "mean_absolute_difference_as_percent_of_the_mean_size": 19.5, "mean_absolute_difference_in_changes_between_members_as_percent_of_their_mean_size": 24.5}, "HSE06 against r²SCAN": {"on_each_member's_sign": {"agree": 3, "disagree": 0, "too_close_to_tell": 1}, "on_each_pair's_order": {"agree": 5, "disagree": 0, "too_close_to_tell": 1}, "mean_difference": 0.475, "mean_absolute_difference_as_percent_of_the_mean_size": 19.5, "mean_absolute_difference_in_changes_between_members_as_percent_of_their_mean_size": 19.0}, "DD-r²SCAN against r²SCAN": {"on_each_member's_sign": {"agree": 2, "disagree": 0}, "on_each_pair's_order": {"agree": 1, "disagree": 0}, "mean_difference": 0.25, "mean_absolute_difference_as_percent_of_the_mean_size": 18.3, "mean_absolute_difference_in_changes_between_members_as_percent_of_their_mean_size": 18.3}}}]}